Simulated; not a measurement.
{"formula": "Ca6PN2I3", "space_group": "C2/m", "property": "spin–orbit splittings at the band edges", "method": {"name": "r²SCAN with spin–orbit coupling", "program": "dft", "known_error": "In our tests on 11 semiconductors with no atom heavier than tellurium, r²SCAN's split-off energies were typically 5% under the measured ones (in Carrier and Wei, arXiv:cond-mat/0403409), while its gaps are usually too narrow, and its spin splittings have had only one test against measurement (Sakano et al., arXiv:1205.3005)."}, "notes": ["The bands, and so the gap, were made self-consistent with spin–orbit coupling, with no atom moved.", "The crystal has an inversion, which with time reversal keeps every level twofold, so no band's spins are split.", "Coordinates of k are in the reciprocal axes of the conventional cell.", "The remaining notes are on the crystal's structure and ground state.", "The gap in r²SCAN+rVV10 is typically 20 to 30% too narrow, by our tests."], "structure": {"cell": {"a": 6.823, "b": 11.815, "c": 7.658, "beta": 107.27}, "sites": [["Ca", "4i", 0.3079, 0, 0.8287], ["Ca", "8j", 0.24, 0.1827, 0.1726], ["P", "2a", 0, 0, 0], ["N", "4g", 0, 0.3334, 0], ["I", "2d", 0, 0.5, 0.5], ["I", "4h", 0, 0.1629, 0.5]], "relaxed_in": "r²SCAN+rVV10", "starting_structure": "a calculated one from the Alexandria database"}, "values": {"r²SCAN_gap_without_the_coupling_eV": 2.43, "r²SCAN_gap_with_the_coupling_eV": 2.39, "valence_top_at": "Γ", "conduction_bottom_at": "zone-boundary point k = (0.5, 0.5, −0.5)", "valence_spin_splitting_meV": 0, "valence_spin_splitting_coefficient_α_eV_Å": 0, "conduction_spin_splitting_meV": 0, "conduction_spin_splitting_coefficient_α_eV_Å": 0}, "ground_state": {"method": "r²SCAN+rVV10", "program": "dft", "energy_above_hull_meV_per_atom": 23, "magnetic_order": "none"}, "notes_on_the_results": {"notes": ["Without the coupling, neither edge is a threefold level that lies clear of the other bands, so no split-off energy is given."]}, "run_times": {"this_property": ["r²SCAN single point, 2 runs (12 atoms): 8 s (32 k-points) and 15 s (160 k-points) on 4 vCPUs (AMD EPYC).", "r²SCAN single point with band energies (12 atoms, 32 k-points, bands at 76 k-points): 11 s on 16 vCPUs (AMD EPYC).", "r²SCAN single point with band energies (12 atoms, 32 k-points, bands at 35 k-points): 16 s on 4 vCPUs (Intel Xeon).", "r²SCAN+SOC single point with band energies (12 atoms, 32 k-points, with a search for the band edges over many further k-points): 21 s on 16 vCPUs (Intel Xeon).", "Together these used 11 vCPU-minutes."]}}